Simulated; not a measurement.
{"material": "AlN with Dy on 33.3% of the cation sites, stress-free", "wanted": "its permittivity, stiffness and piezoelectric constants", "series": ["AlN with 16 X on cation sites, in a cell of 48 formula units, stress-free: the element X changes", "AlN with n Dy on cation sites, in a cell of 48 formula units, stress-free: the number n changes"], "method": "Plane-wave PAW DFT in our DFT code, at 0 K, in a neutral periodic cell of 48 formula units, Al32Dy16N48, with a smooth cutoff centred at 570 eV (510 in HSE06). Structures were searched with the learned potential PET-MAD, and relaxed on the forces of r²SCAN+rVV10. The cations are in one fixed quasi-random arrangement. The cell's a and c are relaxed, and it keeps its hexagonal shape. The 4f shell of Dy is held in the core. Values in r²SCAN, PBEsol, LDA and HSE06 are each relaxed again in that functional, on its own lattice. Gaps are between the last filled and the first empty level on four k-points that include Γ, after a search for lower electronic states. Optical permittivities and Born charges are by perturbation theory, on k-points that our DFT code refines. The ions' harmonic response, the stiffness and the Berry phases are by finite differences on the k-point (¼, ¼, ¼), and in HSE06 on those four points.", "definitions": "Permittivities are relative and at fixed strain, stiffnesses are at fixed field, and piezoelectric constants are the proper ones. All are those of one domain, with no part from moving walls, hopping defects or a change of phase. Axis 3 is c, from a cation to the anion that it bonds along c, and the tensors are averaged about it. d33f = e33/C33 and e31f = e31 − e33·C13/C33 are a clamped film's, kt² = e33²/(e33² + ε₀·ε33·C33), and the sound speed is the longitudinal one at open circuit. The effective polar frequency is that at which one vibration with all the Born charges' strength would give the ions' part of the permittivity. The shifts are means along axis 3, for a field or a strain along it, and linearity is tested only there. Coordinations are Hoppe's effective ones.", "known_errors": ["Mean errors of r²SCAN+rVV10 against measurements at room temperature, with marks that were set beforehand: undoped wurtzites' stiffness, 5% on 15 values (mark 10%); undoped wurtzites' piezoelectric constants, 17% on 6 values (mark 20%); undoped wurtzites' static permittivity, 8% on 5 values (mark 15%); AlScN's stiffness, 5% on 14 values (mark 10%) and 8% on 6 changes with doping (mark 50%); AlScN's piezoelectric constants e, 10% on 11 values (mark 20%) and 22% on 2 changes with doping (mark 50%); AlScN's piezoelectric constants d, 13% on 7 values (mark 30%); d33 in wurtzite alloys other than AlScN, 57% on 4 values (mark 30%), which misses; their gain in d33, 37% on 6 changes with doping (mark 50%); AlN alloys' coupling, 36% on 7 values (mark 30%) and 65% on 2 changes with doping (mark 50%), which misses; AlN alloys' sound speed, 6% on 5 values (mark 7%) and 20% on 3 changes with doping (mark 50%); AlN alloys' static permittivity, 19% on 8 values (mark 20%); wurtzites' optical permittivity, 12% on 11 values (mark 10%) and 37% on 5 changes with doping (mark 50%), which misses.", "For AlN and its alloys alone, the sizes were off by these amounts: static permittivity −35 to +15% (9 values); constants e −13 to +24% (14 values); constants d −22 to +28% (9 values); coupling −4 to +94% (7 values); stiffness −16 to +14% (19 values); optical permittivity −6 to −3% (3 values).", "Most alloys' measured values are films' or resonators', and laboratories differ by up to about half, so that error may not all be the method's. Strained films, GaN's piezoelectric constants and hosts other than AlN, GaN and ZnO weren't checked against measurements.", "Against denser k-meshes, in three alloys, the semilocal permittivities, stiffnesses and e33 moved by 0.2% at most, and the shears' e by under 2%.", "In 8 polar cells VASP, along our DFT code's patterns of shifts, differed on average by 12.6% in the ions' part of ε33, 1.2% in e33 and 0.3% in C33.", "In 12 nitride alloys, the standard deviation between two or three quasi-random arrangements was 0 to 8% in e33, 1 to 12% in d33f and 0 to 5% in ε33."], "phases": {"wurtzite": {"static_permittivity_33": {"r²SCAN+rVV10": 13.25, "r²SCAN": 13.33, "PBEsol": 14.01, "LDA": 13.67, "HSE06": 13.33}, "static_permittivity_11": {"r²SCAN+rVV10": 10.27, "r²SCAN": 10.29, "PBEsol": 10.79, "LDA": 10.6, "HSE06": 10.08}, "optical_permittivity_33": {"r²SCAN+rVV10": 5.35, "r²SCAN": 5.32, "PBEsol": 5.87, "LDA": 5.81, "HSE06": 5.11}, "optical_permittivity_11": {"r²SCAN+rVV10": 5.27, "r²SCAN": 5.24, "PBEsol": 5.76, "LDA": 5.72, "HSE06": 5.01}, "e33_C_per_m2": {"r²SCAN+rVV10": 1.96, "r²SCAN": 1.89, "PBEsol": 2.07, "LDA": 2.15, "HSE06": 1.96}, "e31_C_per_m2": {"r²SCAN+rVV10": -0.77, "r²SCAN": -0.74, "PBEsol": -0.77, "LDA": -0.8, "HSE06": -0.77}, "e15_C_per_m2": {"r²SCAN+rVV10": -0.41, "r²SCAN": -0.39, "PBEsol": -0.4, "LDA": -0.42, "HSE06": -0.39}, "d33_pm_per_V": {"r²SCAN+rVV10": 15.5, "r²SCAN": 14.7, "PBEsol": 18.6, "LDA": 18.7, "HSE06": 15.6}, "d31_pm_per_V": {"r²SCAN+rVV10": -6.9, "r²SCAN": -6.5, "PBEsol": -8.0, "LDA": -8.1, "HSE06": -6.9}, "d15_pm_per_V": {"r²SCAN+rVV10": -5.6, "r²SCAN": -5.2, "PBEsol": -5.7, "LDA": -5.8, "HSE06": -5.2}, "d33f_pm_per_V": {"r²SCAN+rVV10": 8.33, "r²SCAN": 8.07, "PBEsol": 9.62, "LDA": 9.5, "HSE06": 8.46}, "e31f_C_per_m2": {"r²SCAN+rVV10": -1.79, "r²SCAN": -1.71, "PBEsol": -1.93, "LDA": -2.01, "HSE06": -1.78}, "thickness_coupling_kt2_percent": {"r²SCAN+rVV10": 12.2, "r²SCAN": 11.4, "PBEsol": 13.9, "LDA": 14.4, "HSE06": 12.3}, "C33_GPa": {"r²SCAN+rVV10": 235, "r²SCAN": 235, "PBEsol": 216, "LDA": 226, "HSE06": 231}, "C11_GPa": {"r²SCAN+rVV10": 256, "r²SCAN": 256, "PBEsol": 244, "LDA": 256, "HSE06": 256}, "C12_GPa": {"r²SCAN+rVV10": 132, "r²SCAN": 128, "PBEsol": 129, "LDA": 137, "HSE06": 129}, "C13_GPa": {"r²SCAN+rVV10": 123, "r²SCAN": 120, "PBEsol": 120, "LDA": 128, "HSE06": 120}, "C44_GPa": {"r²SCAN+rVV10": 74, "r²SCAN": 75, "PBEsol": 71, "LDA": 73, "HSE06": 76}, "sound_speed_along_c_km_per_s": {"r²SCAN+rVV10": 6.85, "r²SCAN": 6.84, "PBEsol": 6.63, "LDA": 6.72, "HSE06": 6.82}, "gap_eV": {"r²SCAN+rVV10": 3.14, "r²SCAN": 3.17, "PBEsol": 2.64, "LDA": 2.68, "HSE06": 3.85}, "lattice_constants_A": {"r²SCAN+rVV10": [3.341, 5.191], "r²SCAN": [3.346, 5.205], "PBEsol": [3.347, 5.177], "LDA": [3.319, 5.133], "HSE06": [3.349, 5.192]}, "what_explains_them_in_r²SCAN+rVV10": {"c_over_a": 1.554, "mean_u": 0.391, "least_and_most_buckling_of_a_column_A": [0.27, 0.75], "volume_per_cation_site_A3": 25.09, "density_g_per_cm3": 5.702, "by_element": {"Al": {"coordination": 3.9, "bond_A": 1.922, "bader_charge_e": 2.48, "born_charge_11_33_e": [2.63, 2.74], "shift_against_N_pm_per_MV_per_cm": 0.3, "shift_against_N_pm_per_percent_of_strain": 0.86}, "Dy": {"coordination": 4.0, "bond_A": 2.232, "bader_charge_e": 1.86, "born_charge_11_33_e": [3.11, 3.31], "shift_against_N_pm_per_MV_per_cm": 0.49, "shift_against_N_pm_per_percent_of_strain": 2.19}, "N": {"coordination": 3.4, "bond_A": 1.966, "bader_charge_e": -2.28, "born_charge_11_33_e": [-2.79, -2.93]}}, "largest_shear_stress_that_the_held_shape_leaves_GPa": 1.2, "effective_polar_frequency_11_33_per_cm": [543, 452], "ions'_part_of_the_permittivity_33": {"linear": 7.9, "between fields of ±1 MV/cm": 7.88}, "with_the_ions_clamped": {"e33_C_per_m2": -0.55, "C33_GPa": 361}, "ions'_part_of_e33_C_per_m2": {"linear": 2.51, "between strains of ±0.5%": 2.52}}}}, "changes": {"from": "AlN, stress-free", "the wurtzite phase's static permittivity along c": {"r²SCAN+rVV10": 4.1, "r²SCAN": 4.16, "PBEsol": 4.22, "LDA": 4.14, "HSE06": 4.18, "methods_agree_on_the_sign": "yes"}, "the wurtzite phase's e33, in C/m²": {"r²SCAN+rVV10": 0.45, "r²SCAN": 0.43, "PBEsol": 0.48, "LDA": 0.51, "HSE06": 0.43, "methods_agree_on_the_sign": "yes"}, "the wurtzite phase's d33 with its plane clamped, in pm/V": {"r²SCAN+rVV10": 4.41, "r²SCAN": 4.26, "PBEsol": 5.14, "LDA": 5.07, "HSE06": 4.44, "methods_agree_on_the_sign": "yes"}, "the wurtzite phase's thickness coupling kt², in %": {"r²SCAN+rVV10": 5.4, "r²SCAN": 5.0, "PBEsol": 6.3, "LDA": 6.5, "HSE06": 5.2, "methods_agree_on_the_sign": "yes"}, "the wurtzite phase's C33, in GPa": {"r²SCAN+rVV10": -149, "r²SCAN": -149, "PBEsol": -138, "LDA": -145, "HSE06": -150, "methods_agree_on_the_sign": "yes"}}, "r²SCAN+rVV10_structure_of_the_wurtzite_phase": {"cell_A": [[10.023, 0.0, 0.0], [0.0, 11.574, 0.0], [0.0, 0.0, 10.382]], "fractional_positions": {"Al": "0.9992 0.0168 0.9969; 0.1668 0.2412 0.9999; 0.9963 0.1563 0.2475; 0.9919 0.0131 0.5041; 0.1439 0.2568 0.5021; 0.9916 0.1718 0.7505; 0.1586 0.4116 0.7514; 0.9894 0.6761 0.2665; 0.1529 0.9306 0.2625; 0.9851 0.4951 0.5162; 0.9892 0.6707 0.7431; 0.1549 0.9222 0.7523; 0.3311 0.1689 0.2666; 0.5104 0.4045 0.2628; 0.5170 0.2482 0.4901; 0.3388 0.4933 0.0104; 0.5037 0.7436 0.9950; 0.5195 0.9214 0.2634; 0.5215 0.7505 0.5082; 0.5125 0.9071 0.7415; 0.8305 0.2442 0.9903; 0.6757 0.1568 0.2651; 0.6814 0.9958 0.5030; 0.8330 0.2480 0.5082; 0.6767 0.1608 0.7386; 0.8287 0.4112 0.7451; 0.6536 0.4962 0.9942; 0.8425 0.9228 0.2640; 0.6817 0.5020 0.5102; 0.8284 0.7509 0.5108; 0.6751 0.6678 0.7460; 0.8428 0.9249 0.7412", "Dy": "0.1545 0.4076 0.2358; 0.9896 0.4927 0.9751; 0.1464 0.7590 0.0081; 0.1538 0.7592 0.4923; 0.3383 0.9925 0.0084; 0.5076 0.2559 0.0139; 0.3439 0.0012 0.4835; 0.3263 0.1629 0.7330; 0.5092 0.4133 0.7382; 0.3430 0.6758 0.2372; 0.3314 0.4904 0.4848; 0.3351 0.6735 0.7539; 0.6724 0.9997 0.9965; 0.8297 0.4078 0.2525; 0.8217 0.7601 0.9893; 0.6727 0.6674 0.2499", "N": "0.9973 0.0019 0.1879; 0.1647 0.2187 0.1855; 0.9893 0.1704 0.4368; 0.1291 0.4119 0.4477; 0.0007 0.0123 0.6877; 0.1354 0.2599 0.6855; 0.9994 0.1769 0.9378; 0.1869 0.4022 0.9510; 0.9883 0.5309 0.1861; 0.1468 0.7672 0.2336; 0.9706 0.6522 0.4514; 0.1416 0.9431 0.4389; 0.9951 0.4989 0.7089; 0.1416 0.7626 0.7110; 0.9877 0.6683 0.9191; 0.1474 0.9379 0.9340; 0.3414 0.0011 0.2373; 0.5063 0.2387 0.2321; 0.3256 0.1994 0.4523; 0.5346 0.4096 0.4480; 0.3343 0.9697 0.7022; 0.5231 0.2312 0.6722; 0.3254 0.1713 0.9457; 0.4926 0.4317 0.9463; 0.3531 0.4797 0.2058; 0.5144 0.7819 0.1721; 0.3579 0.6821 0.4576; 0.5373 0.9036 0.4427; 0.3098 0.4897 0.6953; 0.5285 0.7528 0.6864; 0.3384 0.6577 0.9824; 0.5073 0.8896 0.9196; 0.6772 0.0011 0.2164; 0.8327 0.2243 0.1782; 0.6786 0.1600 0.4479; 0.8314 0.4104 0.4689; 0.6747 0.9977 0.6904; 0.8331 0.2480 0.6911; 0.6797 0.1726 0.9193; 0.7992 0.4009 0.9329; 0.6473 0.4845 0.1775; 0.8516 0.7700 0.2047; 0.6745 0.6629 0.4618; 0.8422 0.9168 0.4522; 0.6921 0.5129 0.6893; 0.8328 0.7579 0.6976; 0.6467 0.6511 0.9330; 0.8581 0.9371 0.9211"}}, "run_times": ["one phase's search with PET-MAD, and its r²SCAN+rVV10 relaxations in our DFT code, 2 runs (96 atoms): 109 to 150 s each on 8 vCPUs (AMD EPYC).", "r²SCAN+rVV10 relaxations and responses to fields and strains, for 1 phase, in our DFT code (96 atoms): 893 s on 16 vCPUs (Intel Xeon 6975P-C).", "the phases relaxed again in r²SCAN, in our DFT code, with steps from PET-MAD (96 atoms): 54 s on 8 vCPUs (Intel Xeon).", "r²SCAN relaxations and responses to fields and strains, for 1 phase, in our DFT code (96 atoms): 393 s on 16 vCPUs (AMD EPYC 9R45).", "the phases relaxed again in PBEsol, in our DFT code, with steps from PET-MAD (96 atoms): 56 s on 8 vCPUs (Intel Xeon).", "PBEsol relaxations and responses to fields and strains, for 1 phase, in our DFT code (96 atoms): 340 s on 16 vCPUs (AMD EPYC 9R45).", "the phases relaxed again in LDA, in our DFT code, with steps from PET-MAD (96 atoms): 41 s on 8 vCPUs (AMD EPYC).", "LDA relaxations and responses to fields and strains, for 1 phase, in our DFT code (96 atoms): 469 s on 16 vCPUs (Intel Xeon 6975P-C).", "HSE06 relaxations and responses to fields and strains, for 1 phase, in our DFT code (96 atoms): 154 s on one H100."]}